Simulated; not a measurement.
{"formula": "Y2MgPd4Ge3", "space_group": "P-4m2", "property": "relaxed structure and formation energy", "method": {"name": "r²SCAN", "program": "dft", "known_error": "On alloys and other crystals with few anions or none in our tests, it missed measured formation enthalpies by 0.05 eV per atom and volumes by 1.5% on average. Its competing phases and elements may have used any of our builds. Put on one zero, their energies agreed within 0.13 meV per atom in nine of ten, but about one magnetic run in fifty ended in another state."}, "notes": ["A learned potential took the relaxation's first steps, and DFT finished it. No distortion of lower symmetry was looked for, except any that an order of spins or orbitals brings, so the crystal may be unstable against one.", "The hull is built from a list of measured and predicted phases of these elements, in the same method. Most of those were relaxed by a learned potential and then loosely by DFT, which in a few left the potential's cell as it was.", "In our tests the cohesive energies of 22 transition metals missed by 0.4 eV per atom on average, and a compound carries its elements' errors in proportion.", "The states at the Fermi level are averaged over about 0.1 eV.", "A label such as Pd1 counts that element's sites, in the structure's order.", "Our list of phases has no other structure of this formula, so none was compared."], "values": {"formation_energy_eV_per_atom": -0.816, "energy_above_hull_meV_per_atom": 63, "cohesive_energy_eV_per_atom": 4.62, "band_gap_eV": 0.0, "states_at_fermi_level_per_eV_per_atom": 0.51, "unenhanced_sommerfeld_coefficient_mJ_per_K2_per_mol_of_atoms": 1.2, "density_g_per_cm3": 7.57, "volume_Å3_per_atom": 18.55, "magnetic_order": "none", "dimensions_of_bonding": 3, "is_polar": false, "nearest_neighbours_Å": {"Pd–Ge": 2.4, "Mg–Pd": 2.58, "Y–Ge": 3.17}, "neighbours": {"Y": "6 Ge (4 at 3.17 and 2 at 3.47 Å), 8 Pd (4 at 3.21 and 4 at 3.29 Å) and 2 Mg at 3.47 Å [1 more Ge at 3.95 Å]", "Mg": "4 Pd at 2.58 Å, 4 Ge at 2.95 Å and 4 Y at 3.47 Å [distorted cuboctahedron]", "Pd1 and Pd2": "4 Ge at 2.52 Å, 4 Pd at 2.95 Å and 4 Y at 3.29 Å", "Pd3": "3 Ge (1 at 2.40 and 2 at 2.58 Å), 2 Mg at 2.58 Å and 4 Y at 3.21 Å", "Ge1": "4 Pd at 2.58 Å, 4 Mg at 2.95 Å and 4 Y at 3.47 Å [distorted cuboctahedron]", "Ge2": "5 Pd (1 at 2.40 and 4 at 2.52 Å) and 4 Y at 3.17 Å"}, "lowest_mixture_of_other_formulas": [{"formula": "Y3Pd4Ge4", "space_group": "Immm", "share_of_atoms": 0.55, "formation_energy_eV_per_atom": -0.957, "structure_is_by_analogy": true}, {"formula": "YPd2Ge2", "space_group": "I4/mmm", "share_of_atoms": 0.25, "formation_energy_eV_per_atom": -0.837, "structure_is_by_analogy": true}, {"formula": "MgPd", "space_group": "Pm-3m", "share_of_atoms": 0.2, "formation_energy_eV_per_atom": -0.717, "structure_is_from": "the Materials Project"}], "energy_above_that_mixture_meV_per_atom": 63}, "structure": {"cell": {"a": 4.176, "c": 10.64}, "sites": [["Y", "2g", 0, 0.5, 0.2606], ["Mg", "1a", 0, 0, 0], ["Pd", "1c", 0.5, 0.5, 0.5], ["Pd", "1d", 0, 0, 0.5], ["Pd", "2g", 0, 0.5, 0.8581], ["Ge", "1b", 0.5, 0.5, 0], ["Ge", "2g", 0, 0.5, 0.6323]], "relaxed_in": "r²SCAN", "before_relaxation": {"source": "a calculated one from the Alexandria database", "space_group": "P-4m2", "cell": {"a": 4.15, "c": 10.997}, "sites": [["Y", "2g", 0, 0.5, 0.2624], ["Mg", "1a", 0, 0, 0], ["Pd", "1c", 0.5, 0.5, 0.5], ["Pd", "1d", 0, 0, 0.5], ["Pd", "2g", 0, 0.5, 0.854], ["Ge", "1b", 0.5, 0.5, 0], ["Ge", "2g", 0, 0.5, 0.6328]]}}, "notes_on_the_results": {"notes": ["The formation energy is relative to hcp Y (ferromagnetic in r²SCAN, unlike the real metal; the moments lower that metal by about 40 meV per Y atom), hcp Mg, fcc Pd (ferromagnetic in r²SCAN, unlike the real metal; the moments lower that metal by about 10 meV per Pd atom) and diamond Ge.", "No lower state came from starting with parallel or opposed spins."]}, "run_times": {"relaxation_and_ground_state": ["The learned potential PET-MAD, first guess at the structure, which DFT may not use (10 atoms): 13 s on 4 vCPUs (AMD EPYC).", "r²SCAN single point, 9 runs (10 atoms): from 14 s (196 k-points, light settings) to 28 s (486 k-points) on 4 vCPUs, summing to 3.2 min.", "r²SCAN single point, 3 runs (20 atoms, spin-polarised, light settings): from 18 s (98 k-points) to 67 s (128 k-points) on 16 vCPUs, summing to 1.8 min.", "r²SCAN relaxation (10 atoms, 196 k-points, 6 steps): 30 s on 4 vCPUs (Intel Xeon).", "r²SCAN relaxation (10 atoms, 486 k-points, 5 steps): 14 s on 16 vCPUs (AMD EPYC).", "r²SCAN single point with band energies (10 atoms, 256 k-points, bands at 126 k-points): 13 s on 16 vCPUs (AMD EPYC).", "Together these used 52 vCPU-minutes."]}}